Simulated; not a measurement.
{"formula": "Y4PdGa12", "space_group": "Im-3m", "property": "surface energy and work function", "of": {"face": "(1 1 0)", "terminations": ["half a plane of Ga, with 2 Ga at 0.29 Å and Y2Ga2 at 1.52 Å beneath it as cut", "half a plane of Ga, with Y2PdGa2 at 1.52 Å beneath it as cut"]}, "method": {"name": "r²SCAN on a slab", "program": "dft", "known_error": "In our r²SCAN tests, work functions were 0.2 eV too low on average and up to 0.7 (37 faces of 16 crystals), and five elements' mean surface energies within 21% of measurement; compounds' are untested."}, "notes": ["The surface stress is rough: in our test on one face of a metal, it went from 0.8 to 1.9 N/m with the mesh and the thickness.", "The cut leaves half of one plane on each side, and a face that ends in a whole plane can have very different values.", "The cut breaks 23.0 Y–Ga (3.03 to 3.06 Å), 13.4 Ga–Ga (2.76 to 3.03 Å) and 3.8 Pd–Ga (2.55 Å) bonds per nm², for the two new faces together.", "The slab's two sides differ, so its energy and stress are their means, and any pair of numbers is in the order of the terminations.", "The slab is bare and stoichiometric. A learned potential (PET-OMat) chose its cut and starting positions, from which r²SCAN relaxed it, with its middle held. A reconstruction may have been missed, and no other thickness was tried."], "values": {"mean_surface_energy_J_per_m2": 1.16, "work_function_eV": [4.19, 3.94], "mean_tensile_surface_stress_averaged_over_directions_N_per_m": 1.0, "outer_atoms_move_out_from_slab_middle_A": [{"Ga": 0.0}, {"Ga": -0.25}]}, "structure": {"cell": {"a": 8.581}, "sites": [["Y", "8c", 0.25, 0.25, 0.25], ["Pd", "2a", 0, 0, 0], ["Ga", "12d", 0.25, 0, 0.5], ["Ga", "12e", 0.2977, 0, 0]], "relaxed_in": "r²SCAN", "starting_structure": "a calculated one from the Materials Project", "slab": {"atoms": 68, "thickness_A": 12.1, "surface_cell": {"a": 8.58, "b": 12.13, "gamma": 90.0}}}, "ground_state": {"method": "r²SCAN", "program": "dft", "energy_above_hull_meV_per_atom": 0, "magnetic_order": "none"}, "notes_on_the_results": {"notes": ["Another cut of this face gives 1.11 J/m², as the mean of its two sides."]}, "run_times": {"this_property": ["The learned potential PET-OMat, first guess at the structure, which DFT may not use (17 atoms): 8 s on 4 vCPUs (Intel Xeon).", "The learned potential PET-OMat, screening and relaxations of candidate slabs, 4 runs: from 81 s (at most 155 atoms, 1 face) to 3.4 min (at most 112 atoms, 7 faces) on 16 vCPUs (AMD EPYC), summing to 7.9 min.", "r²SCAN relaxation in a fixed cell, 5 runs (cell with vacuum): from 49 s (34 atoms, 25 k-points, 5 steps) to 5.7 min (102 atoms, 15 k-points, 5 steps) on 16 vCPUs, summing to 13 min.", "r²SCAN single point, 10 runs: from 39 s (17 atoms, 704 k-points) to 7.1 min (102 atoms, 28 k-points, cell with vacuum) on 16 vCPUs (AMD EPYC), summing to 19 min.", "Together these used 11 vCPU-hours.", "These runs were for 5 cuts of its faces together."]}}